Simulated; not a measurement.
{"formula": "ScTaPt2Sn2", "space_group": "Pmn2_1", "property": "electric field gradients and quadrupole couplings", "method": {"name": "r²SCAN", "program": "dft", "known_error": "In our tests on 74 crystals, 83 quadrupole couplings of various elements lay typically 10% from the measured ones, and within 25% four times in five, though small ones can be far off."}, "notes": ["The gradients are for atoms at rest. Vzz is the tensor's principal value of largest size. A coupling is the size of eQVzz/h, for the isotope's tabulated quadrupole moment Q (Stone, IAEA, INDC(NDS)-0833, 2021). A site's number counts its element's sites in the structure's order.", "Spin–orbit coupling is left out, which can move the gradients at and beside Ta, Pt and Sn. In our tests it moved some heavy elements' by next to nothing, and Bi's in Bi₂Se₃ by over half.", "The remaining notes are on the crystal's structure and ground state.", "In an intermetallic compound, boride, carbide or silicide of a transition metal, the gap in r²SCAN can be too wide as well as too narrow."], "caution": "Some of these results are doubtful; see the notes after them.", "values": {"sites": {"Sc": {"Vzz_1e21_V_per_m2": 1.32, "asymmetry": 0.27, "Vzz_axis": "towards a neighbouring Pt", "isotope": "45Sc", "quadrupole_coupling_size_MHz": 7.01, "highest_NQR_line_MHz": 1.49}, "Ta": {"Vzz_1e21_V_per_m2": -4.39, "asymmetry": 0.7, "isotope": "181Ta", "quadrupole_coupling_size_MHz": 336, "highest_NQR_line_MHz": 68.3}, "Pt1": {"Vzz_1e21_V_per_m2": null}, "Pt2": {"Vzz_1e21_V_per_m2": null}, "Sn1": {"Vzz_1e21_V_per_m2": 3.34, "asymmetry": 0.85}, "Sn2": {"Vzz_1e21_V_per_m2": -3.2, "asymmetry": 0.6}}}, "structure": {"cell": {"a": 4.445, "b": 8.907, "c": 6.295}, "sites": [["Sc", "2a", 0, 0.1225, 0], ["Ta", "2a", 0, 0.6249, 0.0096], ["Pt", "2a", 0, 0.386, 0.2687], ["Pt", "2a", 0, 0.8635, 0.243], ["Sn", "2a", 0, 0.1218, 0.4953], ["Sn", "2a", 0, 0.6303, 0.5165]], "relaxed_in": "r²SCAN", "starting_structure": "a calculated one from the Open Quantum Materials Database"}, "ground_state": {"method": "r²SCAN", "program": "dft", "energy_above_hull_meV_per_atom": 14, "magnetic_order": "none"}, "notes_on_the_results": {"notes": ["In 10²¹ V/m², Vzz comes out as +2.72 (asymmetry 0.79) at Pt1 and +4.85 (asymmetry 0.98) at Pt2. That isn't given as a value, since it's what is left of large parts that cancel, on which our codes have disagreed.", "Where the asymmetry is near 1, Vzz's sign and axis say little.", "The remaining notes are on the crystal's structure and ground state.", "The crystal lies 14 meV per atom above another structure of this formula, one from our own calculations in space group I-42d."]}, "run_times": {"this_property": ["r²SCAN single point with electric field gradients (12 atoms, 144 k-points): 28 s on 4 vCPUs (AMD EPYC)."]}}